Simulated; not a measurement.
{"material": "amorphous SiO₂/largely crystalline HfO₂ with an oxide layer of 75% C and 25% La", "family": "dipole layers between amorphous silica and largely crystalline hafnia", "design": {"dopant": "La", "codopant": "C", "share": 75}, "added_cations_1e14_per_cm2": {"C": 5.44, "La": 1.81}, "method": "Learned potentials made this structure. NEP89 quenched the two films, and PET-MAD relaxed them, and then, with every mass set to 25 u, melted the middle of the stack at 5000 K, held it at 3200 K for 4.5 ps, cooled it to 1400 K in 9 ps and then to 100 K, and relaxed it. r²SCAN at 500 eV (PAW, Γ point, dipole correction) then relaxed it for up to 12 steps, towards 0.12 eV/Å. Atoms tagged 0 stayed where the potentials put them, and those tagged 2 moved as one body. The undoped stacks' and crystalline oxides' values were calculated beforehand in the DFT code, with the same PAW files. A threshold shift is the vacuum step of a blank, which is the same stack with a layer of HfO₂, less this stack's. In trials with C alone, no chain of bonds joined the silica to the hafnia in 12 of 16 cells. The shift of such a cell is that of two separate faces with the oxide between them, and not of a bonded gate stack. About half of the carbon was free CO₂.", "check_against_measurements": "This method missed its check: for six elements, differences between mean shifts were 0.32 V off, where 0.25 was allowed and predicting no change gives 0.44. That supports a large change's direction, and not its size. The other quantities are unchecked.", "limits": "There is no silicon channel, gate metal or fixed charge, and the layer was put at the interface by hand. The potentials have no explicit long-range electrostatics. PET-MAD's energies favour large dipoles more than r²SCAN's do, so it probably exaggerates differences between layers. The slab's free faces can set its gap. The melt's height is fixed by an assumed volume for each oxide, which the added thickness mostly repeats.", "note": "This is one small glass. Its step scatters from glass to glass by 0.6 to 1.2 V, depending on the layer, so only the mean of many is a prediction. A state's shares are as the DFT code divides it among the atoms, and another division would give other shares.", "zero_of_the_shifts": "The blank only adds HfO₂ to HfO₂, which should shift nothing, yet its vacuum step lies 0.26 ± 0.05 V from that of the stack with no layer, for an unknown cause. So the zero of these shifts is unsure by about that much, and those from the blank were mostly more negative than the measured ones.", "r2SCAN": {"vacuum_step_hafnia_less_silica_eV": -0.994, "slab_gap_eV": 4.04, "highest_filled_state_shares": {"O": 0.96, "Si": 0.0, "Hf": 0.03, "C": 0.0, "La": 0.01}, "lowest_empty_state_shares": {"O": 0.4, "Si": 0.0, "Hf": 0.59, "C": 0.01, "La": 0.0}, "threshold_shift_V": -0.867, "largest_force_left_eV_per_angstrom": 0.329, "dopants": {"C": {"effective_coordination_number": 2.59, "oxygen_bond_angstrom": 1.237, "share_of_its_oxygens_on_Si": 0.0, "share_of_its_oxygens_on_Hf": 0.53}, "La": {"effective_coordination_number": 5.08, "oxygen_bond_angstrom": 2.405, "share_of_its_oxygens_on_Si": 0.17, "share_of_its_oxygens_on_Hf": 0.67}}, "Si_O_Si_bridges": 47, "oxygens_on_one_Si": 2, "O_O_bonds": 0}, "structure_from_the_learned_potentials": {"cell_angstrom": [10.5, 10.5, 30.0], "elements": "O O O O Si O Si O O O O O Si O O Si Si Si O Si Si O O O Si O Si O O Si O O O Si O O O O O Si Si O O Si O O O O O Si Si O O O O O O Si Si O Si O O O Si Si O O Si O O Si O Hf Hf O O O O O O O O O O O O Hf O O Hf Hf O O O Hf Hf O O Hf O Hf Hf O Hf Hf Hf Hf O O Hf O Hf O O O O O O O O O O Hf O O O O Hf Hf Hf Hf O O O O Hf O Hf O O Hf O O O O O O C O La O O C La O C O O O O O C O C C O", "tags": "01001111001000010100011011110001001000001110110010001011111100011010110121211222221112211222122211121112112111222212111121112122211212222221211111111111111111111111111", "positions_angstrom": [[7.958, 3.794, 7.641], [5.998, 8.393, 10.04], [5.118, 6.359, 5.341], [9.864, 5.05, 6.09], [2.839, 9.819, 9.521], [0.85, 2.949, 9.838], [3.457, 4.113, 11.042], [6.144, 9.929, 12.067], [9.252, 0.925, 7.793], [0.346, 1.408, 5.66], [4.962, 4.016, 11.585], [6.62, 9.999, 7.655], [1.799, 3.466, 8.604], [5.679, 4.941, 7.43], [5.818, 0.955, 5.482], [1.199, 8.316, 11.514], [1.825, 1.175, 6.337], [5.836, 8.344, 11.671], [1.164, 7.209, 6.548], [4.845, 2.131, 6.033], [5.746, 4.946, 5.797], [6.533, 3.519, 9.679], [6.701, 2.09, 11.869], [1.703, 10.051, 6.343], [1.606, 1.951, 10.892], [4.432, 7.758, 12.286], [8.065, 6.242, 11.862], [7.472, 4.708, 11.85], [5.318, 7.782, 7.671], [0.31, 5.913, 7.122], [3.46, 8.271, 5.996], [2.678, 2.851, 11.703], [8.858, 8.914, 8.822], [5.643, 9.071, 8.604], [2.529, 8.991, 10.883], [2.117, 8.838, 8.421], [7.311, 4.863, 5.332], [4.976, 3.59, 5.281], [1.847, 2.175, 7.625], [2.095, 8.552, 6.823], [9.466, 7.493, 9.42], [0.21, 9.327, 12.342], [7.54, 0.452, 9.962], [9.296, 1.217, 6.163], [9.264, 6.368, 12.895], [3.18, 3.949, 9.412], [4.357, 10.012, 8.922], [9.771, 6.56, 8.147], [8.425, 6.667, 10.325], [6.4, 3.652, 8.114], [5.002, 7.804, 6.071], [8.697, 2.614, 5.587], [0.314, 7.68, 10.327], [8.28, 0.032, 5.614], [10.076, 0.189, 10.16], [8.602, 0.388, 12.376], [3.023, 5.554, 11.642], [8.866, 0.016, 9.086], [7.194, 0.583, 11.562], [3.442, 6.219, 14.321], [6.719, 10.214, 6.018], [3.318, 1.574, 5.759], [5.481, 2.404, 7.543], [0.625, 1.414, 12.075], [10.086, 0.213, 11.782], [8.514, 4.124, 6.145], [2.336, 0.803, 9.969], [6.064, 8.851, 5.393], [6.469, 3.589, 11.275], [6.928, 7.341, 12.291], [1.253, 4.799, 7.854], [3.268, 6.698, 12.786], [6.338, 2.431, 22.895], [2.453, 9.176, 17.728], [7.803, 2.429, 24.288], [9.607, 5.729, 19.273], [5.208, 4.24, 21.051], [1.085, 5.932, 22.899], [1.085, 9.436, 22.895], [1.088, 2.435, 22.905], [9.061, 9.445, 22.698], [3.849, 7.685, 24.654], [5.955, 7.953, 18.375], [3.784, 2.435, 19.49], [4.889, 6.05, 18.731], [6.655, 4.177, 24.717], [3.812, 9.446, 22.699], [2.74, 2.382, 17.748], [8.691, 0.843, 18.743], [3.847, 4.183, 24.665], [5.225, 7.68, 23.189], [7.808, 5.928, 24.287], [5.199, 7.666, 21.079], [1.41, 7.684, 24.707], [9.063, 2.432, 22.706], [5.219, 0.682, 23.187], [9.63, 9.437, 20.176], [6.445, 0.717, 18.762], [7.71, 9.105, 20.154], [10.469, 0.684, 23.19], [3.81, 9.415, 19.366], [5.8, 9.354, 20.19], [2.45, 9.341, 20.872], [6.66, 7.679, 24.713], [4.04, 5.923, 20.659], [9.565, 2.58, 19.917], [7.808, 9.433, 24.284], [2.65, 6.106, 16.17], [2.304, 0.719, 21.271], [9.516, 3.434, 18.073], [2.557, 5.932, 24.284], [6.335, 9.431, 22.899], [2.556, 2.433, 24.293], [9.095, 4.183, 24.661], [5.458, 0.661, 21.075], [1.404, 0.682, 24.716], [6.066, 3.393, 18.271], [10.48, 7.824, 21.05], [2.507, 7.267, 20.743], [2.503, 4.685, 20.552], [9.094, 0.681, 24.663], [1.789, 7.994, 16.243], [9.011, 5.922, 16.642], [0.806, 6.003, 20.319], [6.652, 0.682, 24.713], [2.307, 4.228, 17.106], [3.846, 0.684, 24.661], [1.407, 4.186, 24.719], [10.472, 7.684, 23.186], [5.803, 2.496, 20.187], [0.092, 5.007, 17.439], [10.471, 4.181, 23.193], [0.866, 5.58, 15.552], [9.062, 5.934, 22.702], [9.1, 7.686, 24.655], [3.815, 5.929, 22.701], [2.556, 9.436, 24.283], [3.812, 2.436, 22.707], [5.22, 4.178, 23.193], [1.165, 9.404, 19.252], [6.336, 5.927, 22.902], [2.184, 2.635, 20.857], [8.685, 8.825, 15.901], [2.522, 0.488, 17.087], [4.571, 2.69, 16.78], [7.571, 10.096, 17.271], [5.7, 4.614, 16.483], [3.33, 0.435, 13.811], [8.649, 9.222, 17.062], [1.207, 2.336, 19.143], [10.1, 7.264, 14.742], [10.069, 0.739, 20.934], [1.426, 6.233, 18.407], [7.589, 0.434, 18.317], [7.584, 5.34, 18.33], [7.695, 3.106, 20.203], [5.417, 3.585, 17.128], [4.518, 9.6, 15.286], [0.193, 3.931, 21.03], [0.17, 0.292, 14.897], [1.772, 7.424, 12.748], [9.388, 8.915, 18.018], [4.964, 7.209, 18.147], [1.131, 2.32, 15.461], [3.933, 10.273, 14.544], [0.662, 1.301, 15.167], [4.01, 7.527, 17.342]]}, "structure_after_r2SCAN": {"cell_angstrom": [10.5, 10.5, 30.0], "elements": "O O O O Si O Si O O O O O Si O O Si Si Si O Si Si O O O Si O Si O O Si O O O Si O O O O O Si Si O O Si O O O O O Si Si O O O O O O Si Si O Si O O O Si Si O O Si O O Si O Hf Hf O O O O O O O O O O O O Hf O O Hf Hf O O O Hf Hf O O Hf O Hf Hf O Hf Hf Hf Hf O O Hf O Hf O O O O O O O O O O Hf O O O O Hf Hf Hf Hf O O O O Hf O Hf O O Hf O O O O O O C O La O O C La O C O O O O O C O C C O", "tags": "01001111001000010100011011110001001000001110110010001011111100011010110121211222221112211222122211121112112111222212111121112122211212222221211111111111111111111111111", "positions_angstrom": [[7.958, 3.794, 7.641], [6.119, 8.448, 10.005], [5.118, 6.359, 5.341], [9.864, 5.05, 6.09], [2.835, 9.859, 9.5], [0.836, 2.957, 9.827], [3.492, 4.114, 10.975], [6.198, 10.003, 12.028], [9.252, 0.925, 7.793], [0.346, 1.408, 5.66], [4.953, 3.913, 11.59], [6.62, 9.999, 7.655], [1.799, 3.466, 8.604], [5.679, 4.941, 7.43], [5.818, 0.955, 5.482], [1.224, 8.297, 11.454], [1.825, 1.175, 6.337], [5.938, 8.424, 11.625], [1.164, 7.209, 6.548], [4.845, 2.131, 6.033], [5.746, 4.946, 5.797], [6.534, 3.54, 9.679], [6.826, 2.144, 11.884], [1.703, 10.051, 6.343], [1.616, 1.983, 10.887], [4.49, 7.872, 12.099], [8.084, 6.278, 11.824], [7.422, 4.783, 11.842], [5.318, 7.782, 7.671], [0.31, 5.913, 7.122], [3.46, 8.271, 5.996], [2.62, 2.954, 11.696], [8.858, 8.914, 8.822], [5.643, 9.071, 8.604], [2.511, 9.045, 10.852], [2.117, 8.838, 8.421], [7.311, 4.863, 5.332], [4.976, 3.59, 5.281], [1.847, 2.175, 7.625], [2.095, 8.552, 6.823], [9.454, 7.492, 9.407], [0.251, 9.282, 12.338], [7.608, 0.511, 9.957], [9.296, 1.217, 6.163], [9.367, 6.364, 12.739], [3.213, 3.886, 9.359], [4.357, 10.012, 8.922], [9.771, 6.56, 8.147], [8.383, 6.676, 10.27], [6.4, 3.652, 8.114], [5.002, 7.804, 6.071], [8.697, 2.614, 5.587], [0.313, 7.663, 10.296], [8.28, 0.032, 5.614], [10.138, 0.142, 10.145], [8.668, 0.369, 12.364], [3.164, 5.644, 11.375], [8.902, 0.013, 9.087], [7.274, 0.636, 11.556], [3.766, 6.186, 14.02], [6.719, 10.214, 6.018], [3.318, 1.574, 5.759], [5.481, 2.404, 7.543], [0.668, 1.384, 12.065], [10.144, 0.178, 11.768], [8.514, 4.124, 6.145], [2.377, 0.857, 9.956], [6.064, 8.851, 5.393], [6.485, 3.612, 11.277], [7.009, 7.428, 12.285], [1.253, 4.799, 7.854], [3.413, 6.732, 12.565], [6.789, 2.492, 22.311], [2.843, 9.284, 17.145], [8.254, 2.49, 23.703], [10.079, 5.738, 18.75], [5.655, 4.329, 20.465], [1.536, 5.993, 22.314], [1.537, 9.497, 22.31], [1.539, 2.496, 22.32], [9.512, 9.506, 22.113], [4.3, 7.746, 24.07], [6.336, 8.113, 17.791], [4.199, 2.48, 18.948], [5.317, 6.171, 18.119], [7.106, 4.238, 24.133], [4.264, 9.507, 22.114], [3.153, 2.397, 17.216], [9.127, 0.879, 18.24], [4.299, 4.244, 24.08], [5.676, 7.741, 22.604], [8.259, 5.99, 23.702], [5.658, 7.712, 20.494], [1.862, 7.745, 24.123], [9.515, 2.494, 22.121], [5.67, 0.743, 22.603], [10.019, 9.499, 19.585], [6.877, 0.856, 18.24], [8.098, 9.189, 19.585], [10.92, 0.746, 22.605], [4.181, 9.509, 18.815], [6.181, 9.421, 19.62], [2.776, 9.408, 20.29], [7.112, 7.741, 24.129], [4.483, 5.99, 20.069], [9.948, 2.611, 19.448], [8.259, 9.494, 23.7], [2.956, 6.131, 15.848], [2.756, 0.78, 20.736], [9.812, 3.419, 17.6], [3.009, 5.993, 23.7], [6.786, 9.492, 22.314], [3.007, 2.494, 23.708], [9.546, 4.245, 24.077], [5.88, 0.724, 20.512], [1.855, 0.743, 24.132], [6.432, 3.426, 17.731], [10.941, 7.906, 20.458], [2.964, 7.335, 20.156], [2.955, 4.738, 19.998], [9.546, 0.742, 24.078], [2.094, 8.058, 15.792], [9.354, 5.835, 16.201], [1.264, 6.053, 19.773], [7.103, 0.743, 24.129], [2.65, 4.186, 16.591], [4.297, 0.746, 24.076], [1.858, 4.247, 24.134], [10.924, 7.746, 22.601], [6.2, 2.55, 19.636], [0.451, 4.933, 16.962], [10.923, 4.242, 22.609], [1.211, 5.62, 15.14], [9.513, 5.996, 22.117], [9.551, 7.747, 24.07], [4.266, 5.99, 22.117], [3.008, 9.497, 23.698], [4.264, 2.498, 22.122], [5.671, 4.239, 22.608], [1.53, 9.498, 18.65], [6.788, 5.989, 22.318], [2.598, 2.689, 20.295], [8.62, 8.635, 15.48], [2.832, 0.579, 16.451], [4.965, 2.716, 16.22], [7.94, 10.256, 16.715], [6.134, 4.626, 15.923], [3.393, 0.409, 13.341], [8.823, 9.202, 16.546], [1.605, 2.382, 18.599], [10.362, 7.311, 14.49], [10.512, 0.771, 20.391], [1.886, 6.217, 17.849], [8.007, 0.546, 17.787], [7.961, 5.317, 17.888], [8.09, 3.201, 19.674], [5.817, 3.609, 16.564], [4.795, 9.746, 14.783], [0.628, 3.986, 20.475], [0.119, 0.28, 14.931], [1.875, 7.378, 12.624], [9.668, 8.923, 17.43], [5.364, 7.349, 17.56], [0.929, 2.442, 15.171], [4.097, 10.335, 14.06], [0.532, 1.358, 15.05], [4.392, 7.659, 16.783]]}, "run_times": ["melt and quench of 2 cells with the learned potential PET-MAD, 64 runs (167 atoms): 2,798 to 6,594 s each on 4 vCPUs (AMD EPYC, Intel Xeon).", "r²SCAN relaxation, 121 runs (167 atoms): 194 to 1,022 s each on 16 vCPUs (AMD EPYC, Intel Xeon).", "HSE06 single point, 4 runs (167 atoms): 457 to 934 s each on 16 vCPUs (AMD EPYC, Intel Xeon)."]}